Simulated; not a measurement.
{"formula": "Tl2Cu2NiF6", "space_group": "C2/m", "property": "altermagnetism and spin splitting", "method": {"name": "r²SCAN+U (U = 2.4 eV on Ni)", "program": "dft", "known_error": "Its classing of a given order agreed with a second analysis for all 137 antiferromagnets in our tests, so it is as sure as the calculated order and structure."}, "notes": ["These values belong to the calculated collinear order, which may well not be the real one, and another order would have others.", "The values leave out spin–orbit coupling.", "The remaining notes are on the crystal's structure and ground state.", "In our tests on five chlorides and bromides, the gap in r²SCAN with a U was up to 1.5 eV too narrow. We have tested no fluoride, whose gap may be several eV too narrow.", "With spin–orbit coupling a gap in r²SCAN+U is usually too narrow, so it needn't be nearer the real one than the gap without.", "r²SCAN+U can choose the wrong magnetic order, or give one to a crystal that really has none."], "structure": {"cell": {"a": 10.638, "b": 5.721, "c": 6.6, "beta": 125.24}, "sites": [["Tl", "4i", 0.2333, 0, 0.7794], ["Cu", "4i", 0.4025, 0, 0.5597], ["Ni", "2a", 0, 0, 0], ["F", "4i", 0.2318, 0, 0.2233], ["F", "8j", 0.0254, 0.2486, 0.8115]], "relaxed_in": "r²SCAN+U (U = 2.4 eV on Ni)", "starting_structure": "a calculated one from the Alexandria database"}, "values": {"is_altermagnet": false, "largest_spin_moment_within_a_sphere_μB": 1.74}, "ground_state": {"method": "r²SCAN+U", "program": "dft", "energy_above_hull_meV_per_atom": 120, "magnetic_order": "antiferromagnetic"}, "notes_on_the_results": {"notes": ["In the calculated order, spins are opposed in all of the Ni–Ni pairs at 5.72 Å and in half at 6.04 Å. The real crystal's pattern can be another.", "It isn't an altermagnet, since a translation takes one spin's atoms to the other's, which makes the two spins' bands the same at every k-point. None of the orders that were searched is one."]}}